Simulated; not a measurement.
{"step": "SiHF* → SiH* + F*", "face": "δ-Ni₂Si(100)", "about": "Part of a network of reactions for the thermal atomic layer deposition of Ni2Si on itself. The slab was cut from the crystal at rev-vdW-DF2's lattice (a = 5.016, b = 3.715, c = 7.040 Å), and is 6.9 Å thick, with its lowest 44% of atoms held and Ni outermost. In rev-vdW-DF2 it had the lowest surface energy, by only 1 to 3%, of 57 endings of 9 low-index faces that aren't polar, each in its smallest cell, at chemical potentials midway between those of the film's equilibria with its two neighbouring solids. In rev-vdW-DF2's tests of this slab with Cl, CO and an adatom, a finer k-mesh than the energies' moved an energy of adsorption by up to 0.007 eV (0.5%), a wider cell (where the site was the same) by 0.009 eV (0.7%), and more held layers by 0.07 eV (5.0%), where the percentages are of those energies' mean size. The film is taken to be this form of the crystal, though it may grow in another, or be amorphous.", "method": "Plane-wave PAW DFT in our DFT code. rev-vdW-DF2 made the structures and vibrations, from starts that learned potentials proposed, and r²SCAN+rVV10, optB88-vdW and RPBE are single points on those structures. optB88-vdW is close kin to rev-vdW-DF2, so their agreement shows little, and RPBE has no dispersion, so it binds large fragments too weakly. A star marks what is adsorbed. Each fragment is alone in its cell on a clean face, where a film that grows is crowded and rough. Energies are electronic, with no zero-point energy unless they say so. The slab is Ni48Si24, with its lowest 32 atoms held, in a cell of 1.05 nm² by 22.5 Å, with a dipole correction. Its k-mesh is 2×2 shifted for structures and 3×3 for energies, which are extrapolated from a Gaussian smearing of 0.2 eV. Each energy had a search for lower electronic states. rev-vdW-DF2's also tested for a magnet, and the other methods have spin only where it found one. Wavenumbers are with the slab held still, so by the reduced mass the stretch of a bond to one of its atoms is too low, by up to about half where that atom is much the lighter. Reactants and products are each at their lowest found, and apart, from runs that aren't among those timed here. Atoms count as bonded within 1.22 times the sum of their covalent radii plus 0.1 Å, and hollows of different stacking aren't told apart.", "search": "The learned potential PET-MAD began 18 scans and 40 guesses with the bonds half made, and refined the lowest, which it also tried at 24 other places. Another learned potential climbed from 32 copies of the lowest tops. DFT tried 2 of the lowest paths, and a lower one may exist. Moves between sites and conformers are taken to be faster than the step. One calculator jumped between all these structures, which is the likely cause of any warning on its trajectory's energy.", "known_errors": ["Against 15 barriers of small molecules on Ru, Rh, Ir and NiAl, derived from measurements (three are those of functionals that match molecular beams, one of them RPBE), the mean absolute error was 0.41 eV (46% of the mean size) in rev-vdW-DF2, 0.50 (55%) in r²SCAN+rVV10, 0.35 (39%) in optB88-vdW and 0.16 (18%) in RPBE. On average rev-vdW-DF2 put the 7 from the gas 0.56 eV (77%) too low, the 5 splittings on the surface 0.29 eV (31%) too low and the 3 recombinations 0.28 eV (22%) too high. In rev-vdW-DF2, 29 differences between them of over 0.2 eV (0.87 on average) were 58% off, and 86% had the right sign. So rev-vdW-DF2 missed our pass mark (0.2 eV and 25%, with differences under 50% off and 85% right in sign). RPBE met it. Trends between faces are barely tested. No measured case had a halogen, a precursor or a large ligand, or was on Mo or a silicide.", "A random 162 steps were searched again on PET-MAD alone, about three times as hard and from another seed. In rev-vdW-DF2 its top was over 0.1 eV lower (about 14% of a typical barrier) in 24, and that much higher in 11. Only 10 of the lower ones were converged saddles that lead to the products, and those were at most 0.5 eV lower.", "As a test of the program alone, VASP made r²SCAN+rVV10 single points on the same structures for 1099 steps of smaller fragments without spin. Its barriers differed from our DFT code's by a mean 0.004 eV (0.6% of their mean size), and by at most 0.03."], "outcome": "The top is a saddle that was converged on DFT's forces, with a negative curvature along its mode. DFT relaxations from its two sides gave the structures before and after it. Those could stop at 0.05 eV/Å, so either may be a shelf and no true minimum.", "top_above_the_reactants_eV": {"r²SCAN+rVV10": 1.45, "optB88-vdW": 1.32, "RPBE": 1.42}, "reaction_energy_eV": {"rev-vdW-DF2": 0.66, "r²SCAN+rVV10": 0.7, "optB88-vdW": 0.59, "RPBE": 0.59, "range": "0.11 eV, 17% of their mean size (0.11 eV without RPBE)", "signs": "agree"}, "rates": {"about": "By transition-state theory, at kT/h over the highest in free energy of the top and the two sides, with no tunnelling, diffusion or count of equivalent paths. Where two fragments meet, a constant is per site, and is to be multiplied by both coverages. The adsorbate's atoms vibrate harmonically on a rigid slab, with imaginary modes and those under 50 cm⁻¹ raised to that, which understates the entropy of what is loosely bound.", "°C": [200, 300, 400], "forward": {"rev-vdW-DF2_zero_point_change_to_the_top_eV": -0.02, "rev-vdW-DF2_prefactor_over_the_top_at_300_°C_per_s": "3.1e+12", "log10_rate_constant_per_s": {"rev-vdW-DF2": [-1.7, 0.8, 2.6], "r²SCAN+rVV10": [-2.8, -0.1, 1.8], "optB88-vdW": [-1.4, 1.0, 2.8], "RPBE": [-2.4, 0.2, 2.1], "range": [1.4, 1.1, 1.0], "range_without_RPBE": [1.4, 1.1, 1.0]}}, "backward": {"rev-vdW-DF2_zero_point_change_to_the_top_eV": -0.01, "rev-vdW-DF2_prefactor_over_the_top_at_300_°C_per_s": "2.6e+12", "log10_rate_constant_per_s": {"rev-vdW-DF2": [5.2, 6.4, 7.3], "r²SCAN+rVV10": [4.5, 5.9, 6.9], "optB88-vdW": [4.8, 6.1, 7.1], "RPBE": [3.7, 5.2, 6.3], "range": [1.5, 1.2, 1.0], "range_without_RPBE": [0.7, 0.5, 0.4]}}}, "in_rev-vdW-DF2": {"apart": {"SiHF*": "Si to 3 Ni and 1 Si; H to 1 Ni", "F*": "F to 1 Si", "SiH*": "Si to 4 Ni and 3 Si"}, "along_the_path": {"before": {"eV_against_the_top_on_the_structures_mesh": -0.77, "parting_F1–Si2_Å": 1.63, "bonded": "Si to 2 Ni and 1 Si"}, "top": {"eV_against_the_top_on_the_structures_mesh": 0.0, "parting_F1–Si2_Å": 2.17, "bonded": "F to 1 Si; Si to 3 Ni and 2 Si"}, "after": {"eV_against_the_top_on_the_structures_mesh": -0.62, "parting_F1–Si2_Å": 3.17, "bonded": "F to 1 Si; Si to 4 Ni and 3 Si"}}, "at_the_top": {"bonds_to_the_slab_Å": {"F1–Si(s)": [1.79], "Si2–Ni(s)": [2.25, 2.25, 2.66], "Si2–Si(s)": [2.43, 2.87]}, "own_bonds_Å": {"F1–Si2": 2.17, "Si2–H3": 1.49}, "bader_charge_e": -0.25, "bader_charges_e": {"F1": -0.87, "Si2": 1.21, "H3": -0.59}, "work_function_eV": {"clean": 4.95, "with_it": 4.95}, "d_band_centre_of_the_bonded_atoms_when_clean_eV": -1.65, "largest_move_of_a_slab_atom_Å": 0.31, "wavenumbers_cm-1": "165i 132 164 249 299 402 442 701 2120", "structure_Å": "F1 0.00 0.00 1.17; Si2 -2.07 -0.43 0.67; H3 -2.19 -0.52 2.15; Si(s) 0.54 -0.21 -0.52; Ni(s) -1.54 0.16 -1.87; Si(s) -3.40 -1.73 -0.89; Ni(s) -1.11 -1.94 -0.71; Ni(s) -3.64 0.57 -0.59"}}, "run_times": ["a search for a fragment's poses with the learned potential PET-MAD (75 atoms): 269 s on 16 vCPUs (Intel Xeon).", "a search for a step's saddles with the learned potential PET-MAD (75 atoms): 643 s on 16 vCPUs (AMD EPYC).", "rev-vdW-DF2 search for a saddle and its ends in our DFT code, with the learned potential PET-MAD choosing the steps (75 atoms): 4,584 s on 16 vCPUs (Intel Xeon).", "rev-vdW-DF2 relaxation of a slab in our DFT code (72 atoms): 23 s on 16 vCPUs (AMD EPYC).", "rev-vdW-DF2 single point on a slab in our DFT code, with a search for lower electronic states, 3 runs (72 to 75 atoms): 21 to 363 s each on 16 vCPUs (AMD EPYC).", "r²SCAN+rVV10 single point on a slab in our DFT code, with a search for lower electronic states, 2 runs (72 to 75 atoms): 89 to 382 s each on 16 vCPUs (AMD EPYC).", "optB88-vdW single point on a slab in our DFT code, with a search for lower electronic states, 2 runs (72 to 75 atoms): 32 to 50 s each on 16 vCPUs (AMD EPYC).", "RPBE single point on a slab in our DFT code, with a search for lower electronic states, 2 runs (72 to 75 atoms): 26 to 46 s each on 16 vCPUs (AMD EPYC).", "searches for saddles and their ends with a learned potential, and not DFT (75 atoms): 14 s on one shared H100.", "rev-vdW-DF2 force constants of an adsorbate by finite differences in our DFT code (75 atoms): 251 s on 16 vCPUs (AMD EPYC)."]}